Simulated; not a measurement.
{"step": "CHCHCHCHCCC* + O* → CCHCHCHCCC* + OH*", "face": "Mo(110)", "about": "Part of a network of reactions for the thermal atomic layer deposition of Mo on itself. The slab was cut from the crystal at rev-vdW-DF2's lattice (a = 3.149 Å), and is 6.7 Å thick, with its lowest 50% of atoms held. In rev-vdW-DF2's tests of this slab with Cl, CO and an adatom, a finer k-mesh than the energies' moved an energy of adsorption by up to 0.03 eV (1.5%), a wider cell (where the site was the same) by 0.02 eV (0.8%), and more held layers by 0.02 eV (0.9%), where the percentages are of those energies' mean size. ", "method": "Plane-wave PAW DFT in our DFT code. rev-vdW-DF2 made the structures and vibrations, from starts that learned potentials proposed, and r²SCAN+rVV10, optB88-vdW and RPBE are single points on those structures. optB88-vdW is close kin to rev-vdW-DF2, so their agreement shows little, and RPBE has no dispersion, so it binds large fragments too weakly. A star marks what is adsorbed. Each fragment is alone in its cell on a clean face, where a film that grows is crowded and rough. Energies are electronic, with no zero-point energy unless they say so. The slab is Mo64, with its lowest 32 atoms held, in a cell of 1.12 nm² by 22.5 Å, with a dipole correction. Its k-mesh is 2×2 shifted for structures and 3×3 for energies, which are extrapolated from a Gaussian smearing of 0.2 eV. Each energy had a search for lower electronic states. rev-vdW-DF2's also tested for a magnet, and the other methods have spin only where it found one. Wavenumbers are with the slab held still, so by the reduced mass the stretch of a bond to one of its atoms is too low, by up to about half where that atom is much the lighter. Reactants and products are each at their lowest found, and apart, from runs that aren't among those timed here. Atoms count as bonded within 1.22 times the sum of their covalent radii plus 0.1 Å, and hollows of different stacking aren't told apart.", "search": "The learned potential PET-MAD began 18 scans and 40 guesses with the bonds half made, and refined the lowest, which it also tried at 24 other places. Another learned potential climbed from 32 copies of the lowest tops. DFT tried 3 of the lowest paths, and a lower one may exist. Moves between sites and conformers are taken to be faster than the step. One calculator jumped between all these structures, which is the likely cause of any warning on its trajectory's energy.", "known_errors": ["Against 15 barriers of small molecules on Ru, Rh, Ir and NiAl, derived from measurements (three are those of functionals that match molecular beams, one of them RPBE), the mean absolute error was 0.41 eV (46% of the mean size) in rev-vdW-DF2, 0.50 (55%) in r²SCAN+rVV10, 0.35 (39%) in optB88-vdW and 0.16 (18%) in RPBE. On average rev-vdW-DF2 put the 7 from the gas 0.56 eV (77%) too low, the 5 splittings on the surface 0.29 eV (31%) too low and the 3 recombinations 0.28 eV (22%) too high. In rev-vdW-DF2, 29 differences between them of over 0.2 eV (0.87 on average) were 58% off, and 86% had the right sign. So rev-vdW-DF2 missed our pass mark (0.2 eV and 25%, with differences under 50% off and 85% right in sign). RPBE met it. Trends between faces are barely tested. No measured case had a halogen, a precursor or a large ligand, or was on Mo or a silicide.", "A random 162 steps were searched again on PET-MAD alone, about three times as hard and from another seed. In rev-vdW-DF2 its top was over 0.1 eV lower (about 14% of a typical barrier) in 24, and that much higher in 11. Only 10 of the lower ones were converged saddles that lead to the products, and those were at most 0.5 eV lower.", "As a test of the program alone, VASP made r²SCAN+rVV10 single points on the same structures for 1099 steps of smaller fragments without spin. Its barriers differed from our DFT code's by a mean 0.004 eV (0.6% of their mean size), and by at most 0.03."], "outcome": "The top is a saddle that was converged on DFT's forces, with a negative curvature along its mode. DFT relaxations from its two sides gave the structures before and after it. Those could stop at 0.05 eV/Å, so either may be a shelf and no true minimum.", "top_above_the_reactants_eV": {"rev-vdW-DF2": 1.36, "r²SCAN+rVV10": 1.42, "optB88-vdW": 1.41, "RPBE": 1.41, "range": "0.06 eV, 4% of their mean size (0.06 eV without RPBE)"}, "reaction_energy_eV": {"rev-vdW-DF2": 0.69, "r²SCAN+rVV10": 0.66, "optB88-vdW": 0.69, "RPBE": 0.67, "range": "0.03 eV, 4% of their mean size (0.03 eV without RPBE)", "signs": "agree"}, "rates": {"about": "By transition-state theory, at kT/h over the highest in free energy of the top and the two sides, with no tunnelling, diffusion or count of equivalent paths. Where two fragments meet, a constant is per site, and is to be multiplied by both coverages. The adsorbate's atoms vibrate harmonically on a rigid slab, with imaginary modes and those under 50 cm⁻¹ raised to that, which understates the entropy of what is loosely bound.", "°C": [200, 300, 400], "forward": {"rev-vdW-DF2_zero_point_change_to_the_top_eV": -0.09, "rev-vdW-DF2_prefactor_over_the_top_at_300_°C_per_s": "7.2e+12", "log10_rate_constant_per_s": {"rev-vdW-DF2": [-0.7, 1.7, 3.4], "r²SCAN+rVV10": [-1.3, 1.2, 3.0], "optB88-vdW": [-1.3, 1.2, 3.0], "RPBE": [-1.2, 1.3, 3.0], "range": [0.6, 0.5, 0.4], "range_without_RPBE": [0.6, 0.5, 0.4]}}, "backward": {"rev-vdW-DF2_zero_point_change_to_the_top_eV": -0.11, "rev-vdW-DF2_prefactor_over_the_top_at_300_°C_per_s": "3.1e+12", "log10_rate_constant_per_s": {"rev-vdW-DF2": [6.5, 7.5, 8.2], "r²SCAN+rVV10": [5.6, 6.8, 7.6], "optB88-vdW": [5.9, 7.0, 7.8], "RPBE": [5.7, 6.9, 7.7], "range": [0.9, 0.7, 0.6], "range_without_RPBE": [0.9, 0.7, 0.6]}}}, "in_rev-vdW-DF2": {"apart": {"CHCHCHCHCCC*": "C to 3 Mo (×4); C to 1 Mo (×2); C to 2 Mo; H to 1 Mo", "O*": "O to 3 Mo", "CCHCHCHCCC*": "C to 3 Mo (×4); C to 1 Mo (×3)", "OH*": "O to 3 Mo"}, "along_the_path": {"before": {"eV_against_the_top_on_the_structures_mesh": -1.11, "parting_C10–H11_Å": 1.13, "forming_H11–O12_Å": 2.27, "bonded": "C to 3 Mo (×4); C to 1 Mo (×2); C to 2 Mo; H to 1 Mo; O to 3 Mo"}, "top": {"eV_against_the_top_on_the_structures_mesh": 0.0, "parting_C10–H11_Å": 1.57, "forming_H11–O12_Å": 1.2, "bonded": "C to 3 Mo (×4); C to 1 Mo (×3); H to 1 Mo; O to 3 Mo"}, "after": {"eV_against_the_top_on_the_structures_mesh": -0.46, "parting_C10–H11_Å": 2.89, "forming_H11–O12_Å": 0.97, "bonded": "C to 3 Mo (×4); C to 1 Mo (×3); O to 3 Mo"}}, "at_the_top": {"bonds_to_the_slab_Å": {"C1–Mo(s)": [2.03, 2.2, 2.24], "C2–Mo(s)": [2.2, 2.3, 2.46], "C3–Mo(s)": [2.13, 2.28, 2.36], "C4–Mo(s)": [2.29], "C6–Mo(s)": [2.65], "C8–Mo(s)": [2.25], "C10–Mo(s)": [2.11, 2.11, 2.26], "H11–Mo(s)": [1.94], "O12–Mo(s)": [2.12, 2.17, 2.19]}, "own_bonds_Å": {"C1–C2": 1.37, "C2–C3": 1.41, "C3–C4": 1.43, "C4–C6": 1.43, "C6–C8": 1.44, "C8–C10": 1.43, "H11–O12": 1.2}, "bader_charge_e": -3.35, "bader_charges_e": {"C1": -0.68, "C2": -0.45, "C3": -0.46, "C4": -0.12, "C6": -0.12, "C8": -0.15, "C10": -0.82, "O12": -1.11}, "work_function_eV": {"clean": 4.84, "with_it": 4.49}, "d_band_centre_of_the_bonded_atoms_when_clean_eV": -0.21, "largest_move_of_a_slab_atom_Å": 0.22, "wavenumbers_cm-1": "1324i 172 191 243 251 297 311 335 363 408 422 445 472 487 506 512 520 567 720 742 752 831 909 947 996 1105 1190 1200 1312 1349 1381 1491 1581 2995 3045 3060", "structure_Å": "C1 0.00 0.00 1.40; C2 1.24 -0.53 1.63; C3 2.62 -0.24 1.61; C4 3.75 0.20 2.36; H5 3.72 1.07 3.02; C6 4.87 -0.69 2.45; H7 5.75 -0.32 2.98; C8 4.82 -2.12 2.27; H9 5.57 -2.70 2.82; C10 3.81 -2.76 1.48; H11 4.24 -4.24 1.80; O12 4.83 -5.21 1.41; Mo(s) -0.24 -1.73 0.07; Mo(s) -1.27 0.88 0.08; Mo(s) 1.49 0.96 0.03; Mo(s) 2.48 -1.79 0.16; Mo(s) 4.26 0.68 0.18; Mo(s) 5.32 -1.82 0.09; Mo(s) 3.38 -4.27 0.06; Mo(s) 4.31 -6.85 0.08; Mo(s) 6.28 -4.47 0.06"}}, "run_times": ["a search for a fragment's poses with the learned potential PET-MAD (75 atoms): 475 s on 16 vCPUs (Intel Xeon).", "a search for a step's saddles with the learned potential PET-MAD (76 atoms): 1,044 s on 16 vCPUs (AMD EPYC).", "rev-vdW-DF2 search for a saddle and its ends in our DFT code, with the learned potential PET-MAD choosing the steps (76 atoms): 1,446 s on 16 vCPUs (Intel Xeon).", "rev-vdW-DF2 relaxation of a slab in our DFT code (64 atoms): 29 s on 16 vCPUs (AMD EPYC).", "rev-vdW-DF2 single point on a slab in our DFT code, with a search for lower electronic states, 3 runs (64 to 76 atoms): 19 to 489 s each on 16 vCPUs (AMD EPYC).", "r²SCAN+rVV10 single point on a slab in our DFT code, with a search for lower electronic states, 2 runs (64 to 76 atoms): 123 to 162 s each on 16 vCPUs (AMD EPYC).", "optB88-vdW single point on a slab in our DFT code, with a search for lower electronic states, 2 runs (64 to 76 atoms): 37 to 60 s each on 16 vCPUs (AMD EPYC).", "RPBE single point on a slab in our DFT code, with a search for lower electronic states, 2 runs (64 to 76 atoms): 32 to 159 s each on 16 vCPUs (AMD EPYC, Intel Xeon).", "searches for saddles and their ends with a learned potential, and not DFT (76 atoms): 20 s on one shared H100.", "rev-vdW-DF2 force constants of an adsorbate by finite differences in our DFT code, 2 runs (76 atoms): 609 to 1,256 s each on 16 vCPUs (AMD EPYC, Intel Xeon)."]}